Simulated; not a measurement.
{"formula": "SnO", "space_group": "P4/nmm", "property": "core-level binding energy in X-ray photoemission", "of": {"line": "O 1s"}, "method": {"name": "HSE06 without the valence electrons' spin–orbit coupling, with a core electron taken out of one atom in a supercell of 32 atoms, and the valence electrons relaxed (ΔSCF)", "program": "The DFT code for the core holes in HSE06, with its own PAW data, and the DFT code for the rest", "known_error": "In our tests without moments, this calculation in HSE06 missed 25 measured lines of B to Ti by 0.45 eV on average, mostly on the low side. None of those tests took the electron out of a crystal that is treated as having no gap, as is done here."}, "notes": ["The energies are the calculation's own, with no measured line to set their scale. In the supercell, the DFT code's search for a lower state of the electrons was off. Satellites, vibrations and surfaces are left out."], "caution": "The crystal's structure or ground state is in some doubt; see the notes after the results.", "values": {"binding_energy_from_the_fermi_level_eV": 529.33, "counted_from": "the Fermi level"}, "structure": {"origin_choice": 2, "cell": {"a": 3.794, "c": 4.767}, "sites": [["Sn", "2c", 0.25, 0.25, 0.2403], ["O", "2a", 0.75, 0.25, 0]], "relaxed_in": "r²SCAN+rVV10", "starting_structure": "a measured one from the Crystallography Open Database"}, "ground_state": {"method": "r²SCAN+rVV10", "program": "dft", "energy_above_hull_meV_per_atom": 39, "magnetic_order": "none"}, "notes_on_the_results": {"notes": ["The same calculation in plain r²SCAN gives 530.16 eV. Part of that difference is the core's own, and alike in all of the element's crystals.", "In rigid bands the hole's electron would lie 0.76 eV above the Fermi level on average, so it was taken out of the supercell. The charged supercell's potential is aligned by the far atoms, with no other correction for its images. The crystal may not screen that charge fully, which would leave the energy a little too low. We haven't tested the supercell's size in HSE06. In HSE06 its levels on this calculation's k-points leave a gap of 0.3 eV. The Fermi level's place within it is set by the smearing, so an energy that is counted from it is uncertain by up to that much.", "With the hole, the DFT code held the valence electrons' net moment at zero.", "The DFT code warns that the potential far from the hole isn't as flat as this method assumes, so the alignment is less sure here.", "The remaining notes are on the crystal's structure and ground state.", "Only estimates put some other structures of this formula higher, so one may still be lower. They rest partly on a stored DFT result in the DFT code's r²SCAN+rVV10, and partly on structures that a learned potential relaxed, and DFT didn't.", "The ground state's bands, in r²SCAN+rVV10, touch or overlap only slightly, and that functional can close a real gap."]}, "run_times": {"this_property": ["HSE06 single point (4 atoms, 360 k-points): 8 s on 16 vCPUs (AMD EPYC).", "r²SCAN+rVV10 single point (4 atoms, 360 k-points): 3 s on 4 vCPUs (AMD EPYC).", "r²SCAN single point (4 atoms, 360 k-points): 3 s on 4 vCPUs (AMD EPYC).", "HSE06 ΔSCF core-level binding energy from a ground state and a spin-polarised core-hole run (32 atoms, 45 k-points): 4.3 min on 16 vCPUs (Intel Xeon).", "r²SCAN ΔSCF core-level binding energy from a ground state and a spin-polarised core-hole run (32 atoms, 45 k-points): 2.9 min on 16 vCPUs (Intel Xeon).", "Together these used 2.0 vCPU-hours."]}}